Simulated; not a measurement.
{"formula": "ZnSnAs2", "space_group": "I-42d", "property": "electric field gradients and quadrupole couplings", "method": {"name": "r²SCAN+rVV10", "program": "dft", "known_error": "In our tests on 74 crystals, 83 quadrupole couplings of various elements lay typically 10% from the measured ones, and within 25% four times in five, though small ones can be far off."}, "notes": ["The gradients are for atoms at rest. Vzz is the tensor's principal value of largest size. A coupling is the size of eQVzz/h, for the isotope's tabulated quadrupole moment Q (Stone, IAEA, INDC(NDS)-0833, 2021).", "Spin–orbit coupling is left out, which can move the gradients at and beside Sn. In our tests it moved some heavy elements' by next to nothing, and Bi's in Bi₂Se₃ by over half.", "The remaining notes are on the crystal's structure and ground state.", "The ground state's two gaps alone don't show whether spin–orbit coupling has inverted the bands."], "caution": "The crystal's structure or ground state is in some doubt; see the notes after the results.", "values": {"sites": {"Zn": {"Vzz_1e21_V_per_m2": -0.24, "asymmetry": 0.0, "isotope": "67Zn", "quadrupole_coupling_size_MHz": 0.71, "highest_NQR_line_MHz": 0.213}, "Sn": {"Vzz_1e21_V_per_m2": 0.39, "asymmetry": 0.0}, "As": {"Vzz_1e21_V_per_m2": -16.1, "asymmetry": 0.6, "Vzz_axis": "at 33° to its shortest bond (to Zn)", "isotope": "75As", "quadrupole_coupling_size_MHz": 121, "highest_NQR_line_MHz": 64.1}}}, "structure": {"cell": {"a": 5.84, "c": 11.715}, "sites": [["Zn", "4a", 0, 0, 0], ["Sn", "4b", 0, 0, 0.5], ["As", "8d", 0.2262, 0.25, 0.125]], "relaxed_in": "r²SCAN+rVV10", "starting_structure": "a measured one from the Crystallography Open Database"}, "ground_state": {"method": "r²SCAN+rVV10", "program": "dft", "energy_above_hull_meV_per_atom": 0, "magnetic_order": "none"}, "notes_on_the_results": {"notes": ["By Löwdin's projections, As's p orbital along the axis of Vzz holds 1.59 electrons, and the two across it 1.22 each on average. These counts move charge from anions to cations, so they compare only between sites with like neighbours, and to about 0.03 electron. They can explain a change of tens of percent in a gradient, but no smaller one.", "The remaining notes are on the crystal's structure and ground state.", "In r²SCAN+rVV10, a gap as narrow as this crystal's is often half the real one, or less."]}, "run_times": {"this_property": ["r²SCAN+rVV10 single point with electric field gradients (8 atoms, 200 k-points): 14 s on 4 vCPUs (AMD EPYC).", "r²SCAN+rVV10 single point (8 atoms, 200 k-points): 14 s on 4 vCPUs (AMD EPYC).", "Together these used 1.9 vCPU-minutes."]}}